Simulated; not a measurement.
{"formula": "Ni2Mo3O8", "space_group": "P6_3mc", "property": "phonon spectrum", "method": {"name": "harmonic phonons by finite displacements in r²SCAN+U", "program": "The DFT code for the forces and phonopy 4.13 for the interpolation, with our own scripts for the force constants and sums", "known_error": "In our tests of r²SCAN on magnetic insulators, mostly with a U, the highest optical frequency at Γ, without any longitudinal shift, was typically 1% from the measured one and at worst 35% (17 crystals), and the entropy, which lacks the spins' part, up to 22% too low (4)."}, "notes": ["The force constants are from frozen waves at 4 distinct wavevectors, on a superlattice that is at least 11 Å across.", "The LO–TO splitting is from Born charges and ε∞ found by perturbation theory with PBEsol+U, on the crystal as relaxed in PBEsol+U, with a U of 4.38 eV on Mo and 6.2 eV on Ni, so the longitudinal modes and the highest frequency are less sure than the rest.", "The sums over the modes are given whether or not the crystal survives to each temperature, and leave out anharmonicity, thermal expansion and the spins' part.", "An instability between the calculated wavevectors could be missed, as could a weak one to a uniform strain.", "The Debye temperature is that of a Debye spectrum with the same mean frequency, and can lie far from the usual one, which rests on the sound waves.", "The dispersion's lines are in the reciprocal axes of the conventional cell, and run from Γ up to the wave that doubles the primitive cell. A point with * is interpolated, which is least sure for the lowest branches, and can make a real mode imaginary. At ζ = 0 the longitudinal modes have their shift for that direction.", "The remaining notes are on the crystal's structure and ground state.", "A U works against bonds between atoms of Mo or W, and favours moments in their place. There are such bonds in this crystal, whose energy above the hull may therefore be much too high, unless the competing phases have them too.", "In our tests on oxides of divalent Mn or Ni, the gap in r²SCAN with a U was mostly too narrow, by up to 1.8 eV.", "r²SCAN+U can choose the wrong magnetic order, or give one to a crystal that really has none."], "caution": "The crystal's structure or ground state is in some doubt; see the notes after the results.", "structure": {"cell": {"a": 5.745, "c": 9.937}, "sites": [["Ni", "2b", "1/3", "2/3", 0], ["Ni", "2b", "1/3", "2/3", 0.438], ["Mo", "6c", 0.1455, 0.8545, 0.7007], ["O", "2a", 0, 0, 0.0584], ["O", "2b", "1/3", "2/3", 0.8027], ["O", "6c", 0.1691, 0.8309, 0.3165], ["O", "6c", 0.4886, 0.5114, 0.5843]], "relaxed_in": "r²SCAN+U (U = 2.4 eV on Ni and 2.7 eV on Mo)", "starting_structure": "a calculated one from the Materials Cloud three-dimensional crystals database, as copied in the data set Massive Atomic Diversity"}, "values": {"has_imaginary_modes": false, "highest_frequency_cm-1": 837, "optical_frequencies_at_gamma_cm-1": [55, 55, 148, 149, 158, 158, 164, 165, 165, 196, 196, 196, 196, 207, 213, 218, 218, 226, 226, 251, 273, 284, 284, 299, 299, 319, 319, 328, 328, 352, 352, 360, 360, 365, 374, 390, 395, 418, 418, 448, 448, 454, 454, 454, 454, 457, 457, 457, 463, 468, 487, 487, 489, 489, 500, 520, 520, 523, 523, 541, 566, 566, 567, 567, 581, 648, 659, 744, 745, 745, 749, 749, 753, 800, 837], "frequencies_at_zone_boundary_cm-1": {"A": [36, 36, 36, 36, 104, 104, 148, 148, 164, 164, 164, 164, 194, 194, 194, 194, 210, 210, 223, 223, 223, 223, 280, 280, 291, 291, 291, 291, 323, 323, 323, 323, 357, 357, 357, 357, 372, 372, 392, 392, 418, 418, 452, 452, 452, 452, 455, 455, 455, 455, 465, 465, 488, 488, 488, 488, 499, 499, 522, 522, 522, 522, 567, 567, 567, 567, 570, 570, 656, 656, 747, 747, 747, 747, 752, 752, 836, 836], "M": [100, 105, 106, 118, 125, 134, 134, 154, 166, 167, 169, 182, 193, 198, 199, 206, 213, 215, 228, 232, 242, 256, 270, 270, 272, 275, 302, 306, 306, 313, 322, 326, 342, 344, 349, 349, 398, 403, 407, 410, 413, 413, 423, 431, 433, 435, 436, 441, 455, 456, 457, 459, 462, 468, 492, 498, 511, 513, 516, 519, 540, 545, 552, 554, 559, 596, 604, 616, 629, 638, 736, 739, 740, 742, 774, 783, 793, 794], "L": [104, 104, 108, 108, 134, 134, 140, 140, 169, 169, 176, 176, 200, 200, 203, 203, 211, 211, 232, 232, 245, 245, 267, 267, 274, 274, 308, 308, 309, 309, 326, 326, 344, 344, 345, 345, 401, 401, 409, 409, 414, 414, 427, 427, 433, 433, 438, 438, 454, 454, 457, 457, 466, 466, 495, 495, 512, 512, 518, 518, 544, 544, 553, 553, 573, 573, 610, 610, 635, 635, 738, 738, 741, 741, 779, 779, 794, 794]}, "dispersion_cm-1": {"(ζ, 0, 0)": {"ζ = 0": [0, 0, 0, 55, 55, 148, 149, 158, 158, 164, 165, 166, 196, 196, 196, 196, 207, 213, 218, 218, 226, 228, 251, 273, 284, 284, 299, 300, 319, 328, 328, 330, 352, 360, 360, 362, 365, 374, 390, 395, 418, 418, 448, 448, 454, 454, 454, 455, 457, 457, 463, 467, 468, 487, 489, 489, 500, 512, 520, 523, 523, 541, 563, 566, 566, 567, 581, 587, 648, 659, 744, 745, 749, 749, 753, 768, 800, 837], "ζ = 1/4*": [47, 64, 84, 114, 125, 133, 142, 149, 165, 166, 174, 178, 187, 191, 194, 200, 204, 211, 223, 225, 230, 233, 249, 273, 279, 289, 297, 304, 317, 330, 337, 341, 342, 348, 348, 357, 375, 379, 399, 401, 421, 425, 432, 435, 442, 443, 447, 449, 456, 457, 460, 462, 470, 477, 490, 492, 510, 515, 516, 521, 530, 542, 559, 560, 561, 580, 593, 601, 636, 652, 740, 743, 745, 746, 764, 771, 795, 819], "ζ = 1/2": [100, 105, 106, 118, 125, 134, 134, 154, 166, 167, 169, 182, 193, 198, 199, 206, 213, 215, 228, 232, 242, 256, 270, 270, 272, 275, 302, 306, 306, 313, 322, 326, 342, 344, 349, 349, 398, 403, 407, 410, 413, 413, 423, 431, 433, 435, 436, 441, 455, 456, 457, 459, 462, 468, 492, 498, 511, 513, 516, 519, 540, 545, 552, 554, 559, 596, 604, 616, 629, 638, 736, 739, 740, 742, 774, 783, 793, 794]}, "(ζ, ζ, 0)": {"ζ = 0": [0, 0, 0, 55, 55, 148, 149, 158, 158, 164, 165, 166, 196, 196, 196, 196, 207, 213, 218, 218, 226, 228, 251, 273, 284, 284, 299, 300, 319, 328, 328, 330, 352, 360, 360, 362, 365, 374, 390, 395, 418, 418, 448, 448, 454, 454, 454, 455, 457, 457, 463, 467, 468, 487, 489, 489, 500, 512, 520, 523, 523, 541, 563, 566, 566, 567, 581, 587, 648, 659, 744, 745, 749, 749, 753, 768, 800, 837], "ζ = 1/3*": [111, 116, 116, 122, 132, 150, 150, 155, 164, 164, 172, 173, 173, 204, 208, 208, 217, 217, 223, 223, 236, 246, 261, 261, 294, 294, 295, 295, 306, 306, 321, 330, 351, 351, 358, 367, 381, 388, 402, 402, 420, 420, 420, 423, 429, 429, 441, 441, 452, 452, 461, 464, 464, 464, 511, 511, 515, 515, 519, 520, 520, 533, 552, 552, 577, 597, 602, 602, 631, 631, 735, 737, 743, 743, 772, 783, 790, 790], "ζ = 1/2": [100, 105, 106, 118, 125, 134, 134, 154, 166, 167, 169, 182, 193, 198, 199, 206, 213, 215, 228, 232, 242, 256, 270, 270, 272, 275, 302, 306, 306, 313, 322, 326, 342, 344, 349, 349, 398, 403, 407, 410, 413, 413, 423, 431, 433, 435, 436, 441, 455, 456, 457, 459, 462, 468, 492, 498, 511, 513, 516, 519, 540, 545, 552, 554, 559, 596, 604, 616, 629, 638, 736, 739, 740, 742, 774, 783, 793, 794]}, "(0, 0, ζ)": {"ζ = 0": [0, 0, 0, 55, 55, 148, 149, 158, 158, 164, 165, 165, 196, 196, 196, 196, 207, 213, 218, 218, 226, 226, 251, 284, 284, 297, 299, 299, 319, 319, 328, 328, 352, 352, 360, 360, 365, 379, 390, 395, 418, 418, 448, 448, 454, 454, 454, 454, 457, 457, 463, 468, 487, 487, 489, 489, 494, 500, 520, 520, 523, 523, 559, 566, 566, 567, 567, 581, 648, 662, 745, 745, 749, 749, 751, 753, 833, 837], "ζ = 1/4*": [18, 18, 49, 49, 54, 145, 148, 149, 160, 160, 165, 165, 195, 195, 195, 195, 208, 212, 220, 220, 225, 225, 262, 286, 286, 293, 297, 297, 320, 320, 327, 327, 354, 354, 359, 359, 367, 377, 391, 394, 418, 418, 449, 449, 454, 454, 454, 454, 456, 456, 463, 466, 487, 487, 489, 489, 496, 500, 520, 520, 523, 523, 562, 567, 567, 567, 567, 578, 650, 660, 746, 746, 749, 749, 751, 753, 834, 837], "ζ = 1/2": [36, 36, 36, 36, 104, 104, 148, 148, 164, 164, 164, 164, 194, 194, 194, 194, 210, 210, 223, 223, 223, 223, 280, 280, 291, 291, 291, 291, 323, 323, 323, 323, 357, 357, 357, 357, 372, 372, 392, 392, 418, 418, 452, 452, 452, 452, 455, 455, 455, 455, 465, 465, 488, 488, 488, 488, 499, 499, 522, 522, 522, 522, 567, 567, 567, 567, 570, 570, 656, 656, 747, 747, 747, 747, 752, 752, 836, 836]}}, "density_of_states": {"bin_width_cm-1": 50, "percent_of_modes": [0, 2, 7, 10, 9, 6, 10, 5, 12, 10, 8, 6, 3, 0, 5, 4, 1]}, "mean_frequency_cm-1": 396, "mean_frequency_by_element_cm-1": {"Ni": 215, "Mo": 282, "O": 485}, "debye_temperature_of_the_mean_frequency_K": 760, "widest_gap_cm-1": 73, "branch_groups": [{"branches": 68, "range_cm-1": [0, 616], "kinetic_energy_percent": {"O": 57, "Mo": 25, "Ni": 18}}, {"branches": 2, "range_cm-1": [627, 662], "kinetic_energy_percent": {"O": 97}}, {"branches": 6, "range_cm-1": [735, 783], "kinetic_energy_percent": {"O": 92}}, {"branches": 2, "range_cm-1": [790, 837], "kinetic_energy_percent": {"O": 91}}], "zero_point_energy_meV_per_atom": 73.7, "vibrational_free_energy_meV_per_atom": {"50 K": 74, "100 K": 73, "200 K": 66, "298 K": 53, "600 K": -23, "1000 K": -177}, "vibrational_entropy_J_per_K_mol_atoms": {"50 K": 0.7, "100 K": 3.1, "200 K": 9.8, "298 K": 16.3, "600 K": 30.8, "1000 K": 42.9}, "isochoric_heat_capacity_J_per_K_mol_atoms": {"50 K": 1.7, "100 K": 6.0, "200 K": 13.8, "298 K": 18.2, "600 K": 22.8, "1000 K": 24.1}, "isochoric_specific_heat_at_298_K_J_per_g_K": 0.444, "mean_on_site_force_constant_N_per_m": {"Ni": 187, "Mo": 589, "O": 247}, "rms_displacement_along_one_axis_at_298_K_Å": {"Ni": 0.069, "Mo": 0.055, "O": 0.071}, "rms_displacement_along_one_axis_at_0_K_Å": {"Ni": 0.04, "Mo": 0.03, "O": 0.051}, "rms_displacement_by_axis_at_298_K_Å": {"Ni": {"c": 0.064, "perpendicular to c": 0.072}, "Mo": {"c": 0.06, "perpendicular to c": 0.053}, "O": {"c": 0.073, "perpendicular to c": 0.07}}}, "ground_state": {"method": "r²SCAN+U", "program": "dft", "energy_above_hull_meV_per_atom": 127, "magnetic_order": "ferromagnetic", "kind_of_order_is_decided_in_this_method": false}, "notes_on_the_results": {"notes": ["The optical frequencies at Γ are without the shift of the longitudinal modes, which takes none above the highest.", "The zone's boundary is listed only where a wave doubles the cell. The softest mode there has 58% of its kinetic energy on Mo, 23% on O and 19% on Ni, and moves the atoms mostly perpendicular to c.", "The forces are those of its calculated ferromagnetic order at 0 K.", "The remaining notes are on the crystal's structure and ground state.", "The magnetic order is undecided, since the lowest states are too close to rank with confidence."]}, "run_times": {"this_property": ["r²SCAN+U single point, 78 runs (spin-polarised): from 29 s (26 atoms, 144 k-points) to 8.5 min (52 atoms, 72 k-points) on 16 vCPUs, summing to 5.2 h.", "PBEsol+U single point, 3 runs (26 atoms, spin-polarised): from 24 s (48 k-points) to 83 s (196 k-points) on 4 vCPUs (AMD EPYC), summing to 2.2 min.", "PBEsol+U search for the lowest filling of the orbitals (26 atoms, 18 k-points, spin-polarised, light settings): 3.6 min on 4 vCPUs (AMD EPYC).", "PBEsol+U relaxation (26 atoms, 48 k-points, spin-polarised, 6 steps): 18 s on 16 vCPUs (AMD EPYC).", "PBEsol+U single point with band energies, 2 runs (26 atoms, 196 k-points, spin-polarised): 30 s (bands at 32 k-points) and 43 s (bands at 51 k-points) on 16 vCPUs (AMD EPYC).", "PBEsol+U DFPT permittivity and Born charges with their ground state (26 atoms, 75 k-points, 144-point k-mesh for the field's response in a reduced basis, spin-polarised): 5.0 min on 16 vCPUs (AMD EPYC).", "phonopy, phonon spectrum and thermal properties from given force constants (26 atoms): 15 s on 4 vCPUs (Intel Xeon).", "phonopy, phonon density of states from given force constants (26 atoms): 5 s on 4 vCPUs (Intel Xeon).", "phonopy, phonon dispersion from given force constants (26 atoms): 2 s on 4 vCPUs (Intel Xeon).", "Together these used 85 vCPU-hours."]}}